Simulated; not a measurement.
{"formula": "ScTaRh2Bi2", "space_group": "Pmn2_1", "property": "band gap", "method": {"name": "HSE06, without phonons or spin–orbit coupling, but for the values that name the coupling", "program": "dft", "known_error": "In our tests on 13 compounds of Ru, Rh or Os without moments, to which it gave under 2.3 eV, HSE06's gap was always wider than the measured one, by 0.35 eV on average."}, "notes": ["HSE06's band edges were sought on its k-mesh, at points where the ground state's bands lie at or near their edges, and where its own levels pointed to a narrower gap. So a place that symmetry doesn't fix is usually taken from those bands, and is only rough.", "The change that spin–orbit coupling makes to the gap is from HSE06 made self-consistent with it.", "Coordinates of k are in the reciprocal axes of the conventional cell."], "values": {"band_gap_eV": 1.06, "gap_type": "indirect", "valence_top_at": "Γ", "conduction_bottom_at": "near k = (0.23, 0.5, 0)", "least_direct_gap_eV": 1.16, "least_direct_gap_at": "Γ", "band_gap_with_spin_orbit_eV": 0.97, "least_direct_gap_with_spin_orbit_eV": 1.13}, "structure": {"cell": {"a": 4.478, "b": 8.965, "c": 6.335}, "sites": [["Sc", "2a", 0, 0.1235, 0], ["Ta", "2a", 0, 0.6227, 0.0236], ["Rh", "2a", 0, 0.3892, 0.2827], ["Rh", "2a", 0, 0.8582, 0.2442], ["Bi", "2a", 0, 0.1204, 0.4971], ["Bi", "2a", 0, 0.6322, 0.5308]], "relaxed_in": "r²SCAN", "starting_structure": "a calculated one from the Open Quantum Materials Database"}, "ground_state": {"method": "r²SCAN", "program": "dft", "energy_above_hull_meV_per_atom": 3, "band_gap_eV": 0.84, "band_gap_with_spin_orbit_eV": 0.72, "magnetic_order": "none"}, "notes_on_the_results": {"notes": ["The coupling changes the ground state's gap by at most a third, and on average narrows its direct gaps by under a third of the least one, so the bands are taken not to be inverted by it."]}, "run_times": {"this_property": ["HSE06 single point with band energies, 3 runs (12 atoms): from 20 s (16 k-points, bands at 5 k-points) to 44 s (72 k-points, bands at 4 k-points) on 16 vCPUs (AMD EPYC), summing to 94 s.", "HSE06+SOC single point with band energies (12 atoms, 45 k-points, bands at 3 k-points): 2.6 min on 32 vCPUs (AMD EPYC).", "Together these used 1.8 vCPU-hours."]}}